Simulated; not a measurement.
{"formula": "SrIrAl9", "space_group": "P6_3/mmc", "property": "relaxed structure and formation energy", "method": {"name": "r²SCAN", "program": "dft", "known_error": "On alloys and other crystals with few anions or none in our tests, it missed measured formation enthalpies by 0.05 eV per atom and volumes by 1.5% on average. Its competing phases and elements may have used any of our builds. Put on one zero, their energies agreed within 0.13 meV per atom in nine of ten, but about one magnetic run in fifty ended in another state."}, "notes": ["A learned potential took the relaxation's first steps, and DFT finished it. No distortion of lower symmetry was looked for, except any that an order of spins or orbitals brings, so the crystal may be unstable against one.", "The values with spin–orbit coupling rest on a further run, with no atom moved. All the others leave it out.", "The hull is built from a list of measured and predicted phases of these elements, in the same method. Most of those were relaxed by a learned potential and then loosely by DFT, which in a few left the potential's cell as it was.", "In our tests the cohesive energies of 22 transition metals missed by 0.4 eV per atom on average, and a compound carries its elements' errors in proportion.", "The states at the Fermi level are averaged over about 0.1 eV.", "A label such as Al1 counts that element's sites, in the structure's order.", "The formation energy is relative to fcc Sr (ferromagnetic in r²SCAN, unlike the real metal; the moments lower that metal by about 8 meV per Sr atom), fcc Ir and fcc Al.", "Our list of phases has no other structure of this formula, so none was compared."], "values": {"formation_energy_eV_per_atom": -0.392, "energy_above_hull_meV_per_atom": 1, "cohesive_energy_eV_per_atom": 4.14, "band_gap_eV": 0.0, "states_at_fermi_level_per_eV_per_atom": 0.34, "unenhanced_sommerfeld_coefficient_mJ_per_K2_per_mol_of_atoms": 0.8, "density_g_per_cm3": 4.25, "volume_Å3_per_atom": 18.59, "magnetic_order": "none", "formation_energy_with_spin_orbit_eV_per_atom": -0.389, "band_gap_with_spin_orbit_eV": 0.0, "states_at_fermi_level_with_spin_orbit_per_eV_per_atom": 0.33, "dimensions_of_bonding": 3, "is_polar": false, "nearest_neighbours_Å": {"Ir–Al": 2.53, "Sr–Al": 3.37}, "neighbours": {"Sr": "18 Al (6 at 3.37, 6 at 3.49 and 6 at 3.80 Å)", "Ir": "9 Al (3 at 2.53 and 6 at 2.55 Å) [tricapped trigonal prism]", "Al1": "1 Ir at 2.53 Å, 10 Al (4 at 2.77, 4 at 2.97 and 2 at 3.17 Å) and 2 Sr at 3.80 Å", "Al2": "1 Ir at 2.55 Å, 8 Al at 2.74 to 2.97 Å and 2 Sr at 3.37 and 3.49 Å"}, "lowest_mixture_of_other_formulas": [{"formula": "Ir2Al9", "space_group": "P2_1/c", "share_of_atoms": 0.5, "formation_energy_eV_per_atom": -0.549, "structure_is_from": "the Materials Project"}, {"formula": "SrAl4", "space_group": "I4/mmm", "share_of_atoms": 0.455, "formation_energy_eV_per_atom": -0.26, "structure_is_from": "the Materials Project"}, {"formula": "Al", "share_of_atoms": 0.045}], "energy_above_that_mixture_meV_per_atom": 1}, "structure": {"cell": {"a": 7.56, "c": 8.261}, "sites": [["Sr", "2b", 0, 0, 0.25], ["Ir", "2c", "1/3", "2/3", 0.25], ["Al", "6h", 0.5267, 0.0534, 0.25], ["Al", "12k", 0.2091, 0.4182, 0.0117]], "relaxed_in": "r²SCAN", "before_relaxation": {"source": "a guess, made by putting other elements into another crystal's structure, and relaxing or resizing it with learned potentials", "space_group": "P6_3/mmc", "cell": {"a": 7.511, "c": 8.324}, "sites": [["Sr", "2b", 0, 0, 0.25], ["Ir", "2c", "1/3", "2/3", 0.25], ["Al", "6h", 0.5289, 0.0578, 0.25], ["Al", "12k", 0.2094, 0.4188, 0.0136]]}}, "notes_on_the_results": {"notes": ["The relaxed crystal is itself among the listed phases, one built by analogy with a form of CaNiAl₉.", "No moments survive from a start with parallel spins."]}, "run_times": {"relaxation_and_ground_state": ["The learned potential PET-MAD, first guess at the structure, which DFT may not use (22 atoms): 9 s on 4 vCPUs (AMD EPYC).", "r²SCAN single point, 2 runs (22 atoms): 11 s (5×5×5 k-mesh, light settings) and 16 s (3×3×3 k-mesh, spin-polarised) on 4 vCPUs (AMD EPYC).", "r²SCAN single point, 2 runs (22 atoms): 8 s (294 k-points) and 9 s (5×5×5 k-mesh, spin-polarised, light settings) on 16 vCPUs (AMD EPYC).", "r²SCAN relaxation, 2 runs (22 atoms): 10 s (5×5×5 k-mesh, 6 steps) and 14 s (294 k-points, 5 steps) on 16 vCPUs (AMD EPYC).", "r²SCAN single point with band energies (22 atoms, 135 k-points, bands at 72 k-points): 11 s on 16 vCPUs (AMD EPYC).", "r²SCAN single point with density of states (22 atoms, 4×4×4 k-mesh, 8×8×8 k-mesh for the density of states): 17 s on 16 vCPUs (AMD EPYC).", "r²SCAN+SOC single point with density of states (22 atoms, 4×4×4 k-mesh, 8×8×8 k-mesh for the density of states): 26 s on 16 vCPUs (AMD EPYC).", "Together these used 28 vCPU-minutes."]}}